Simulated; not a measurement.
{"formula": "LaInO3", "space_group": "Imma", "property": "Seebeck coefficient against doping and temperature", "of": {"carriers": "holes"}, "method": {"name": "Boltzmann equation at a constant relaxation time, on r²SCAN's bands with spin–orbit coupling", "program": "The DFT code and BoltzTraP2 26.3.1", "known_error": "In our only tests with gaps over 1 eV in r²SCAN, on three oxides and TiCoSb, whose gaps reach 2.2 eV, it fell short of all 14 measured coefficients, typically by a third."}, "notes": ["BoltzTraP2 interpolated the bands from 304 k-points that symmetry leaves distinct, and misses further points near the edges by about 1 meV.", "Each mass is that of one parabolic band with as many holes and the same conductivity or Seebeck coefficient.", "While one sign of carrier conducts, the coefficient depends on how the relaxation time changes with energy, and not on its length. The second set of values has scattering in proportion to the density of states, which in doped crystals missed measurements by more, nearly always falling short, and sometimes had the wrong sign.", "Doping only moves the Fermi level in the static crystal's bands, which is crude at 10²¹ per cm³. Phonon drag and polarons are left out, and whether the crystal can be so doped or so heated isn't calculated.", "The remaining notes are on the crystal's structure and ground state.", "The gap in r²SCAN is typically 20 to 30% too narrow, by our tests."], "caution": "Some of these results are doubtful; see the notes after them.", "values": {"net_doping_per_cm3": [1e+18, 1e+19, 1e+20, 1e+21], "seebeck_coefficient_microvolt_per_K": {"300 K": [611, 414, 222, 91], "600 K": [728, 530, 335, 166], "900 K": [794, 596, 399, 213]}, "seebeck_coefficient_with_scattering_by_density_of_states_microvolt_per_K": {"300 K": [552, 355, 168, 0], "600 K": [642, 444, 248, 68], "900 K": [705, 507, 310, 124]}, "seebeck_coefficient_by_axis_microvolt_per_K": {"a": {"300 K": [610, 412, 218, 73], "600 K": [710, 512, 317, 145], "900 K": [775, 577, 380, 194]}, "b": {"300 K": [810, 617, 456, 242], "600 K": [890, 692, 491, 271], "900 K": [888, 689, 490, 283]}, "c": {"300 K": [609, 412, 222, 97], "600 K": [732, 534, 339, 170], "900 K": [798, 600, 402, 216]}}, "conductivity_over_relaxation_time_1e18_per_ohm_m_s": {"300 K": [0.029, 0.29, 2.8, 22], "600 K": [0.021, 0.21, 2.1, 17], "900 K": [0.016, 0.16, 1.5, 14]}, "conductivity_over_relaxation_time_by_axis_1e18_per_ohm_m_s": {"a": {"300 K": [0.052, 0.52, 5.1, 35], "600 K": [0.035, 0.35, 3.4, 26], "900 K": [0.024, 0.24, 2.3, 20]}, "b": {"300 K": [0.00079, 0.0079, 0.088, 3.3], "600 K": [0.0032, 0.032, 0.34, 4.5], "900 K": [0.0042, 0.042, 0.43, 4.6]}, "c": {"300 K": [0.035, 0.34, 3.3, 26], "600 K": [0.026, 0.26, 2.5, 21], "900 K": [0.019, 0.19, 1.9, 17]}}, "fermi_level_below_the_valence_band_top_eV": {"300 K": [-0.12, -0.06, 0.01, 0.12], "600 K": [-0.31, -0.19, -0.07, 0.08], "900 K": [-0.53, -0.35, -0.17, 0.02]}, "conductivity_mass_in_electron_masses": {"300 K": [0.97, 0.97, 0.99, 1.3], "600 K": [1.3, 1.3, 1.4, 1.6], "900 K": [1.8, 1.8, 1.8, 2.0]}, "seebeck_mass_in_electron_masses": {"300 K": [2.5, 2.5, 2.5, 3.2], "600 K": [3.1, 3.1, 3.1, 3.5], "900 K": [3.4, 3.4, 3.4, 3.6]}, "highest_power_factor_over_relaxation_time_1e10_W_per_m_K2_s": {"300 K": 18, "600 K": 48, "900 K": 62}, "doping_at_that_power_factor_per_cm3": {"300 K": 1e+21, "600 K": 1e+21, "900 K": 1e+21}, "seebeck_coefficient_at_that_power_factor_microvolt_per_K": {"300 K": 91, "600 K": 166, "900 K": 213}, "with_a_coefficient_of_at_least_100_microvolt_per_K": {"highest_power_factor_over_relaxation_time_1e10_W_per_m_K2_s": {"300 K": 17}, "doping_at_that_power_factor_per_cm3": {"300 K": 7e+20}, "seebeck_coefficient_at_that_power_factor_microvolt_per_K": {"300 K": 100}}, "gap_of_these_bands_eV": 3.38}, "structure": {"cell": {"a": 5.817, "b": 8.357, "c": 5.814}, "sites": [["La", "4e", 0, 0.25, 0.4788], ["In", "4a", 0, 0, 0], ["O", "4e", 0, 0.25, 0.8807], ["O", "8g", 0.25, 0.0697, 0.25]], "relaxed_in": "r²SCAN", "starting_structure": "a calculated one from the Alexandria database"}, "ground_state": {"method": "r²SCAN", "program": "dft", "energy_above_hull_meV_per_atom": 31, "magnetic_order": "none"}, "notes_on_the_results": {"notes": ["The bands have a gap of 3.38 eV, against a gap of 3.38 eV without spin–orbit coupling. r²SCAN puts empty f bands too low and filled ones too high, so these results would be unreliable if the narrow f bands of La lay near a band edge, which this calculation doesn't tell.", "Within 0.3 eV of their top, the valence bands have maxima at the zone-boundary point k = (0, 1, 0) (one valley), at the zone-boundary point k = (0.5, 0, 0.5) (2 valleys, 0.10 eV lower), at the zone-boundary point k = (0.5, 0, 0.5) (2 valleys, 0.19 eV lower) and at Γ (one valley, 0.24 eV lower). Here k is in the reciprocal axes of the conventional cell. Valleys with a barrier of under 15 meV between them count as one.", "The values without an axis are for grains of all orientations side by side. It can conduct under 5% as well along b as it does at best, so the coefficient there is of little use.", "The highest power factor is sought among the dopings of 10¹⁷ to 10²¹ per cm³ that give the coefficient the carriers' own sign, and leave the Fermi level within 0.5 eV of the gap. At 300, 600 and 900 K it is still rising at one of those limits. At 300 K its coefficient is under 100 μV/K in size, so the carriers' own conduction of heat would leave a poor thermoelectric.", "The remaining notes are on the crystal's structure and ground state.", "The crystal lies 31 meV per atom above another structure of this formula, a measured one (COD 2013696) in space group Pnma."]}, "run_times": {"this_property": ["r²SCAN+SOC single point with band energies, 3 runs (10 atoms, 72 k-points): from 18 s (bands at 135 k-points) to 23 s (bands at 143 k-points) on 16 vCPUs (Intel Xeon), summing to 63 s.", "BoltzTraP2, band interpolation and Boltzmann transport (10 atoms, 8 bands, 304 irreducible k-points): 7 s on 4 vCPUs (AMD EPYC).", "BoltzTraP2, band interpolation and search for valleys (10 atoms, 8 bands, 304 irreducible k-points): 4 s on 4 vCPUs (AMD EPYC).", "Together these used 18 vCPU-minutes."]}}